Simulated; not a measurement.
{"formula": "Sr3Ag8In3", "space_group": "Immm", "property": "orbital make-up of the electronic states", "method": {"name": "r²SCAN, with Löwdin's projections of the states", "program": "our DFT code", "known_error": "In our tests on 61 crystals, our DFT code and VASP agreed within 0.05 eV on a centre and 1 point on a share nine times in ten, but another choice of orbitals often changes a share by 10 to 60% of itself, and typically moves a centre by 0.1 eV, or by 0.3 for an early metal's d and 0.7 for a metal's p."}, "notes": ["Our DFT code projects the states on free atoms' orbitals, made orthogonal by Löwdin's method, and our own script averages over energy, so counts and shares are approximate.", "A shell's centre is the mean energy of the middle 80% of its filled states, over all its element's atoms, and its marks are the means around their 10% and 90% points. Its count includes its share of the bonds, so a formally empty shell has one too.", "Energies are from the Fermi level, and states are counted down to −12 eV, or −17 for In 5s and In 5p. A shell may have gaps between its marks, so its centre is a mean and needn't be a level. Weight in a distant band can pull a mark far out, and the centre too.", "Densities of states are of both spins, and are converged to about 5%, except beside narrow peaks and in dips. Those at the Fermi level are averaged over about 0.1 eV, so beside a steep edge they take in its tail.", "The rest of the states lies in shells that aren't named, such as most elements' outer s, or in no orbital, as between the atoms. Most metals' empty p shells aren't projected on, so their neighbours' counts and shares take in part of that weight.", "The empty d shell of Sr is projected on for the shares, and not for the counts.", "The d shell of Sr is wide enough to take in part of the neighbours' states, so its weight at the Fermi level can be too high.", "These states are calculated without spin–orbit coupling, which would split In 5p."], "values": {"filled_shells": {"Ag 4d": {"electrons_per_atom": 9.9, "centre_eV": -4.91, "lower_mark_eV": -5.7, "upper_mark_eV": -3.9}, "In 5s": {"electrons_per_atom": 1.4, "centre_eV": -5.41, "lower_mark_eV": -8.1, "upper_mark_eV": -1.2}, "In 5p": {"electrons_per_atom": 2.5, "centre_eV": -2.7, "lower_mark_eV": -6.2, "upper_mark_eV": -0.4}}, "states_at_the_fermi_level_per_eV_per_atom": 0.48, "mean_states_per_eV_per_atom_in_ranges_from_the_fermi_level": {"−1.5 to 0 eV": 0.35, "−0.3 to 0 eV": 0.4, "0 to 0.3 eV": 0.48, "0 to 1.5 eV": 0.43}, "shares_at_the_fermi_level_percent": {"In 5p": 33, "Sr 4d": 27, "Ag 4d": 5, "In 5s": 3, "the rest": 32}, "states_at_the_fermi_level_per_eV_per_atom_of_its_element": {"Sr 4d": 0.6, "Ag 4d": 0.042, "In 5s": 0.07, "In 5p": 0.73}}, "structure": {"cell": {"a": 4.757, "b": 9.932, "c": 14.21}, "sites": [["Sr", "2a", 0, 0, 0], ["Sr", "4i", 0, 0, 0.2981], ["Ag", "8l", 0, 0.2831, 0.1366], ["Ag", "8l", 0, 0.3594, 0.3308], ["In", "2d", 0.5, 0, 0.5], ["In", "4h", 0, 0.2125, 0.5]], "relaxed_in": "r²SCAN", "starting_structure": "a calculated one from the Alexandria database"}, "ground_state": {"method": "r²SCAN", "program": "our DFT code", "energy_above_hull_meV_per_atom": 59, "magnetic_order": "none"}, "notes_on_the_results": {"notes": ["Within 1.5 eV of the Fermi level the density of states, per eV and atom and averaged over about 0.1 eV, is highest (0.50) at +0.10 eV. Within 1.5 eV of the Fermi level it is lowest (0.30) at −1.10 eV.", "The remaining notes are on the crystal's structure and ground state.", "Another structure of this formula, one from Alexandria in space group C2/m, lies 28 meV per atom below the crystal."]}, "run_times": {"this_property": ["Our DFT code, r²SCAN single point with density of states, 2 runs (14 atoms, 8×8×8 k-mesh, 15×15×15 k-mesh for the density of states): 99 s to 5.1 min each on 16 vCPUs.", "Of these, the runs added for the analysis of the shells (methods run: r²SCAN) used 26 vCPU-minutes.", "Of these, the runs added for the analysis of the Fermi level (methods run: r²SCAN) used 82 vCPU-minutes.", "A calculation may also rest on runs that weren't added for it."]}}